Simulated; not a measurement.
{"formula": "AgCuZnSiTe4", "space_group": "I-4", "property": "point defect", "of": {"defect": "Ag vacancy"}, "method": {"name": "r²SCAN+rVV10 supercell at one k-point, searched from several starting structures in PBEsol, corrected for its size, and set against HSE06's band edges", "program": "VASP 6.6.1, with our DFT code for the band edges and the permittivity, and pydefect 0.10.1 for the correction", "known_error": "This sort of defect wasn't checked systematically, but donors' levels deeper than 0.1 eV were 0.4 eV from measured ones on average, and anion vacancies' 0.6 eV; formation energies were 0.5 eV off for Schottky and Frenkel pairs, nearly all in halides, and a like calculation of neutral oxygen vacancies was 0.8 eV off."}, "notes": ["The remaining notes are on the crystal's structure and ground state.", "The ground state's two gaps alone don't show whether spin–orbit coupling has inverted the bands.", "r²SCAN+rVV10 puts Cu's and Ag's filled d levels too high, so such a compound's gap is typically 0.6 to 1.1 eV too narrow, and can close.", "With spin–orbit coupling a gap in r²SCAN+rVV10 is usually too narrow, unless the bands are inverted, so it needn't be nearer the real one than the gap without."], "caution": "Some of these results are doubtful; see the notes after them.", "structure": {"cell": {"a": 6.038, "c": 12.176}, "sites": [["Ag", "2a", 0, 0, 0], ["Cu", "2b", 0, 0, 0.5], ["Zn", "2c", 0, 0.5, 0.25], ["Si", "2d", 0, 0.5, 0.75], ["Te", "8g", 0.228, 0.2461, 0.6266]], "relaxed_in": "r²SCAN+rVV10", "starting_structure": "a calculated one from the Open Quantum Materials Database"}, "values": {"host_band_gap_eV": 0.98, "stable_charges": [0, -1], "transition_levels": [{"charges": "0/-1", "above_valence_band_eV": 0.04, "below_conduction_band_eV": 0.94, "kind": "shallow acceptor"}], "formation_energy_with_fermi_level_at_valence_band_top_eV": {"0": 0.31, "-1": 0.35}, "formation_energy_with_fermi_level_in_mid_gap_eV": -0.14, "growth_for_these_energies": {"favours_the_defect": "most", "chemical_potentials_from_elements_at_0_K_eV": {"Ag": -0.12}, "in_equilibrium_with": ["the phases into which the crystal would decompose, in its place", "solid Si₂Te₃ from our own calculations", "solid SiTe₂ (structure by analogy)", "solid Ag₈SiTe₆ from Alexandria"]}}, "ground_state": {"method": "r²SCAN+rVV10", "program": "our DFT code", "energy_above_hull_meV_per_atom": 28, "magnetic_order": "none"}, "notes_on_the_results": {"notes": ["Charges from +1 to −1 were calculated, in a supercell of 48 atoms whose images lie 11.3 Å apart. There, at one mean-value k-point, away from Γ, VASP relaxed six defect structures with PBEsol, and then, with r²SCAN+rVV10, the best at each charge that the defect held. A relaxation stops, often at its first step in the second functional, once it is predicted to gain under 4 meV more in the first or 8 meV in the second, and that gain is counted. One that runs out of steps may have up to 50 meV left. The size correction (after Kumagai and Oba) uses a static permittivity of 11.1 to 11.9 by axis, from our DFT code's perturbation theory with r²SCAN. That functional gives this crystal a direct gap of only 0.48 eV, so the permittivity is a rough one, from a coarse k-mesh that avoids the points of high symmetry.", "Aligned by the mean electrostatic potential, HSE06's valence-band top lies 0.36 eV below r²SCAN+rVV10's, and its conduction-band bottom 0.16 eV above r²SCAN+rVV10's, whose gap is 0.46 eV with the supercell's settings. These values leave out spin–orbit coupling, which narrows the ground state's gap by 0.17 eV. Unless it is said below, a deep level stays put while those edges move, so its depth changes by that edge's shift.", "The level (0/−1) is shallow: no deeper state of its hole was found by a search that began in PBEsol, and a hydrogen-like model with a calculated band mass of 0.4 free-electron masses binds it by roughly 0.04 eV.", "At a charge of −1, its 4 nearest Te (at first 2.72 Å away) move about 0.25 Å inwards.", "These energies put the crystal 28 meV per atom above its competing phases of other formulas, which is within the functional's error, so it is taken as level with them, which narrows the chemical potentials' range or fixes them.", "With the Fermi level less than 0.63 eV below the conduction-band bottom its energy is below zero, so it would form until it had pushed the Fermi level back."]}, "run_times": {"this_property": ["Our DFT code, r²SCAN single point, 2 runs (8 atoms): 7 s (4×4×4 k-mesh) and 31 s (200 k-points) on 4 vCPUs (Intel Xeon).", "Our DFT code, r²SCAN single point with band energies, 3 runs (8 atoms): from 6 s (5×5×5 k-mesh, bands at 3 k-points) to 46 s (5×5×5 k-mesh, bands at 97 k-points) on 4 vCPUs, summing to 63 s.", "Our DFT code, HSE06 single point with band energies (8 atoms, 75 k-points, bands at 2 k-points): 2.1 min on 16 vCPUs (AMD EPYC).", "Our DFT code, HSE06 single point (8 atoms, 75 k-points): 58 s on 16 vCPUs (AMD EPYC).", "Our DFT code, r²SCAN DFPT permittivity and Born charges with their ground state (8 atoms, 4×4×4 k-mesh): 3.7 min on 16 vCPUs (AMD EPYC).", "Our DFT code, r²SCAN DFPT Γ-point phonons with their ground state (8 atoms, 4×4×4 k-mesh): 13 min on 16 vCPUs (AMD EPYC).", "pydefect, finite-size charge corrections, 5 runs: 2 s each on 4 vCPUs (AMD EPYC), summing to 10 s.", "Its runs, timed or not, include those on the perfect crystal, and any on an element, but not those behind its hull of competing phases."]}}